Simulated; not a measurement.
{"formula": "Cs2AgBiBr6", "space_group": "Fm-3m", "property": "relaxed structure and ground state", "method": {"name": "optB88-vdW", "program": "VASP 6.6.1", "in_general": "The crystal is relaxed with density functional theory in VASP, a plane-wave PAW code, using optB88-vdW, a nonlocal van der Waals functional, with spin. DFT starts from a learned potential's guess (PET-MAD or PET-OMat) where that lies near the starting structure, and from the starting structure too where the guess goes far. A few collinear magnetic orders are tried wherever a moment survives, and the relaxation keeps the starting symmetry unless such an order lowers it. All this is at 0 K, for perfectly ordered crystals, without zero-point energy, spin–orbit coupling or a Hubbard U. VASP gives the energies, forces and stresses, and our own optimiser moves the atoms and the cell, with the stress corrected for the finite cutoff.", "caveats": ["Spin–orbit coupling, which is left out, may narrow or close this gap. In our tests on 266 insulators with bismuth, pooled over methods from PBE and r²SCAN to hybrids and G₀W₀, it took 0.45 eV off the gap in the median, and up to 1.7."]}, "structure": {"cell": {"a": 11.327}, "sites": [["Cs", "8c", 0.25, 0.25, 0.25], ["Ag", "4a", 0, 0, 0], ["Bi", "4b", 0.5, 0.5, 0.5], ["Br", "24e", 0.247, 0, 0]], "relaxed_in": "optB88-vdW", "starting_structure": "a calculated one from the Materials Project", "before_relaxation": {"space_group": "Fm-3m", "cell": {"a": 11.488}, "sites": [["Cs", "8c", 0.25, 0.25, 0.25], ["Ag", "4a", 0, 0, 0], ["Bi", "4b", 0.5, 0.5, 0.5], ["Br", "24e", 0.2492, 0, 0]]}}, "values": {"volume_Å3_per_atom": 36.34, "density_g_per_cm3": 4.85, "formation_energy_eV_per_atom": -1.19, "band_gap_eV": 1.24, "least_direct_gap_eV": 2.27, "magnetic_order": "none"}, "notes_on_the_results": {"notes": ["Relaxed Cs₂AgBiBr₆: space group Fm-3m, 10 atoms in the primitive cell, 36.34 Å³ per atom, 4.85 g/cm³", "Neighbours: Cs has 12 Br at 4.01 Å [CsBr₁₂ cuboctahedron]. Ag has 6 Br at 2.80 Å [AgBr₆ octahedron]. Bi has 6 Br at 2.87 Å [BiBr₆ octahedron]. Br has 1 Ag at 2.80 Å, 1 Bi at 2.87 Å (Ag–Br–Bi 180°) and 4 Cs at 4.01 Å.", "Formation energy: −1.190 eV per atom, from bcc Cs (space group Im-3m), fcc Ag (space group Fm-3m), rhombohedral Bi (space group R-3m) and solid Br₂ (space group Cmce).", "Magnetism: no moments survive from a start with parallel spins.", "Band gap (optB88-vdW): 1.24 eV, indirect, from X to L. The least direct gap is 2.27 eV, at a point near k = (0.69, 0.49, 0.31). Spin–orbit coupling, which is left out, may narrow or close this gap. In our tests on 266 insulators with bismuth, pooled over methods from PBE and r²SCAN to hybrids and G₀W₀, it took 0.45 eV off the gap in the median, and up to 1.7. Here k is in the reciprocal axes of the conventional cell."]}, "run_times": {"this_calculation": ["VASP, optB88-vdW single point (10 atoms, 16 k-points, spin-polarised, light settings): 36 s on 16 vCPUs (AMD EPYC).", "The learned potential PET-OMat, finite-difference Hessian to precondition DFT's relaxation, 2 runs (10 atoms): 9 to 12 s each on 4 vCPUs (AMD EPYC).", "VASP, optB88-vdW relaxation, 2 runs (10 atoms): 2.5 min (4×4×4 k-mesh, 3 steps) and 2.6 min (16 k-points, 4 steps) on 16 vCPUs (AMD EPYC).", "VASP, optB88-vdW single point with band energies (10 atoms, 3×3×3 k-mesh, bands at 105 k-points): 2.6 min on 16 vCPUs (AMD EPYC).", "Together these used 2.2 vCPU-hours."]}}